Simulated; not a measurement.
{"formula": "Sr5Zn2In", "space_group": "I4/mcm", "property": "relaxed structure and formation energy", "method": {"name": "r²SCAN", "program": "dft", "known_error": "On alloys and other crystals with few anions or none in our tests, it missed measured formation enthalpies by 0.05 eV per atom and volumes by 1.5% on average. Its competing phases and elements may have used any of our builds. Put on one zero, their energies agreed within 0.13 meV per atom in nine of ten, but about one magnetic run in fifty ended in another state."}, "notes": ["A learned potential took the relaxation's first steps, and DFT finished it. No distortion of lower symmetry was looked for, except any that an order of spins or orbitals brings, so the crystal may be unstable against one.", "The hull is built from a list of measured and predicted phases of these elements, in the same method. Most of those were relaxed by a learned potential and then loosely by DFT, which in a few left the potential's cell as it was.", "The states at the Fermi level are averaged over about 0.1 eV.", "A label such as Sr1 counts that element's sites, in the structure's order.", "The formation energy is relative to fcc Sr (ferromagnetic in r²SCAN, unlike the real metal; the moments lower that metal by about 8 meV per Sr atom), hcp Zn and tetragonal In.", "Our list of phases has no other structure of this formula, so none was compared."], "caution": "Some of these results are doubtful; see the notes after them.", "values": {"formation_energy_eV_per_atom": -0.272, "energy_above_hull_meV_per_atom": 0, "cohesive_energy_eV_per_atom": 2.06, "band_gap_eV": 0.0, "states_at_fermi_level_per_eV_per_atom": 0.62, "unenhanced_sommerfeld_coefficient_mJ_per_K2_per_mol_of_atoms": 1.47, "density_g_per_cm3": 3.83, "volume_Å3_per_atom": 37.02, "magnetic_order": "ferromagnetic", "kind_of_order_is_decided_in_this_method": false, "net_moment_μB_per_formula_unit": 0.27, "dimensions_of_bonding": 3, "is_polar": false, "nearest_neighbours_Å": {"Zn–Zn": 2.44, "Sr–Zn": 3.42, "Sr–In": 3.54}, "neighbours": {"Sr1": "4 Zn at 3.42 Å, 8 Sr at 3.94 Å and 2 In at 4.25 Å", "Sr2": "3 Zn (2 at 3.48 and 1 at 3.56 Å), 2 In at 3.54 Å and 8 Sr at 3.92 to 4.34 Å", "Zn": "1 Zn at 2.44 Å and 8 Sr (2 at 3.42, 4 at 3.48 and 2 at 3.56 Å)", "In": "10 Sr (8 at 3.54 and 2 at 4.25 Å)"}, "lowest_mixture_of_other_formulas": [{"formula": "SrZn", "space_group": "Pnma", "share_of_atoms": 0.5, "formation_energy_eV_per_atom": -0.201, "structure_is_from": "the Materials Project"}, {"formula": "Sr28In11", "space_group": "Imm2", "share_of_atoms": 0.443, "formation_energy_eV_per_atom": -0.388, "structure_is_from": "the Materials Project"}, {"formula": "Sr", "share_of_atoms": 0.057}], "energy_above_that_mixture_meV_per_atom": 0}, "structure": {"cell": {"a": 8.35, "c": 16.99}, "sites": [["Sr", "4c", 0, 0, 0], ["Sr", "16l", 0.1797, 0.6797, 0.1454], ["Zn", "8h", 0.3967, 0.8967, 0], ["In", "4a", 0, 0, 0.25]], "relaxed_in": "r²SCAN", "before_relaxation": {"source": "a calculated one from the Alexandria database", "space_group": "I4/mcm", "cell": {"a": 8.405, "c": 16.932}, "sites": [["Sr", "4c", 0, 0, 0], ["Sr", "16l", 0.1777, 0.6777, 0.1455], ["Zn", "8h", 0.3931, 0.8931, 0], ["In", "4a", 0, 0, 0.25]]}}, "notes_on_the_results": {"notes": ["The relaxed crystal is itself among the listed phases, one from Alexandria.", "The magnetic order is undecided, since no order with opposed spins was tried. DFT often gives a metal weak moments that the real one lacks, so this one's may not be real."]}, "run_times": {"relaxation_and_ground_state": ["The learned potential PET-MAD, first guess at the structure, which DFT may not use (16 atoms): 10 s on 4 vCPUs (AMD EPYC).", "r²SCAN single point, 2 runs (16 atoms): 15 s (75 k-points, light settings) and 27 s (16 k-points, spin-polarised) on 4 vCPUs (AMD EPYC).", "r²SCAN single point, 2 runs (16 atoms, 75 k-points, spin-polarised, light settings): 12 s each on 16 vCPUs (AMD EPYC).", "r²SCAN relaxation, 3 runs (16 atoms): from 15 s (147 k-points, 3 steps) to 80 s (75 k-points, spin-polarised, 9 steps) on 16 vCPUs (AMD EPYC), summing to 2.2 min.", "r²SCAN single point with band energies (16 atoms, 147 k-points, bands at 61 k-points, spin-polarised): 51 s on 16 vCPUs (AMD EPYC).", "Together these used 59 vCPU-minutes."]}}